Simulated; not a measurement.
{"material": "amorphous Al₆₂Ti₃₈ oxide", "nominal_atomic_percent": {"Al": 23.05, "O": 62.83, "Ti": 14.13}, "how_its_cells_were_made": "The learned potential PET-MAD-S 1.6 cooled 6 melts of about 100 atoms (starting temperature 3000 to 3400 K) at 65 to 74 K/ps, with its pressure corrected to DFT's, to 45% of their starting temperature, and then to 300 K in a few ps. VASP, in r²SCAN+rVV10 without spin, then relaxed each glass's atoms and volume at 0 K. Springs kept the hot anions from pairing. So fast a quench leaves more disorder than a real glass has, and the composition may really crystallise or unmix.", "cell": "Number 6 of 6. One cell's values scatter about the glass's.", "atoms_in_the_cell": {"Al": 24, "O": 64, "Ti": 14}, "structure": {"method": "A learned potential's quench, last relaxed in r²SCAN+rVV10 by our DFT code.", "cubic_cell_side_angstrom": 10.272, "positions_angstrom": {"Al": [[2.62, 4.14, 0.4], [0.41, 2.75, 3.68], [5.67, 9.67, 7.08], [9.83, 6.72, 7.13], [7.01, 7.78, 5.35], [3.6, 4.36, 2.94], [5.06, 5.94, 9.13], [6.46, 3.3, 10.23], [10.11, 9.94, 7.12], [1.47, 0.16, 4.15], [10.23, 5.35, 1.62], [0.66, 8.9, 1.64], [2.82, 0.54, 6.9], [0.87, 6.72, 9.73], [10.02, 3.45, 6.79], [8.63, 2.07, 8.85], [7.02, 5.06, 2.14], [8.79, 2.38, 1.61], [5.91, 4.51, 4.7], [5.02, 2.53, 7.47], [7.48, 4.42, 7.54], [7.98, 9.01, 8.47], [4.4, 6.91, 6.03], [7.14, 1.99, 5.85]], "O": [[0.1, 9.97, 5.36], [7.62, 8.66, 3.82], [3.64, 5.21, 6.25], [9.24, 9.29, 1.99], [7.2, 3.3, 1.66], [7.86, 8.03, 10.05], [5.91, 6.26, 5.33], [4.27, 8.14, 2.64], [7.65, 5.02, 3.87], [6.04, 3.79, 6.6], [5.19, 8.65, 5.57], [3.93, 10.22, 0.05], [3.17, 7.43, 4.85], [9.44, 6.24, 9.02], [0.66, 6.55, 5.62], [8.01, 0.63, 5.21], [1.3, 8.66, 3.31], [3.54, 4.84, 9.21], [9.86, 3.59, 4.99], [6.67, 6.89, 2.0], [4.28, 3.52, 4.45], [4.17, 7.02, 7.85], [2.87, 3.1, 1.9], [5.31, 5.03, 2.92], [9.62, 8.38, 7.73], [2.3, 2.38, 9.97], [1.35, 0.3, 7.85], [1.35, 0.09, 0.71], [2.81, 10.09, 5.3], [1.26, 6.5, 7.98], [5.03, 1.73, 1.49], [8.84, 0.34, 8.25], [6.61, 2.78, 4.34], [2.89, 0.38, 2.87], [8.26, 2.7, 7.0], [1.08, 5.02, 0.22], [2.22, 4.91, 3.98], [7.86, 3.81, 9.18], [6.41, 9.76, 1.4], [7.27, 1.59, 10.06], [8.52, 5.46, 1.16], [3.32, 5.54, 1.55], [9.09, 5.01, 6.87], [4.82, 7.36, 10.23], [1.8, 2.18, 4.66], [5.88, 1.15, 6.76], [6.2, 9.66, 8.88], [3.41, 2.23, 6.84], [2.19, 8.04, 9.68], [5.96, 5.07, 0.28], [6.69, 5.91, 8.28], [5.37, 0.31, 3.85], [9.65, 1.86, 0.18], [7.15, 8.68, 6.91], [5.19, 2.59, 9.18], [8.56, 6.95, 5.62], [10.03, 3.55, 2.26], [1.48, 4.07, 6.85], [3.95, 9.72, 7.68], [0.06, 2.51, 8.24], [10.22, 6.03, 3.27], [0.14, 1.03, 3.25], [8.02, 1.18, 2.69], [0.37, 7.26, 1.04]], "Ti": [[6.24, 1.6, 2.95], [7.89, 6.17, 9.83], [7.6, 8.51, 1.83], [3.74, 8.61, 9.24], [2.74, 3.54, 5.43], [2.56, 5.32, 7.68], [5.8, 0.52, 0.0], [9.19, 5.46, 4.71], [0.92, 1.34, 9.54], [4.09, 9.3, 4.1], [1.58, 6.82, 4.17], [8.92, 10.15, 3.96], [4.77, 6.71, 1.73], [3.09, 1.19, 1.3]]}}, "density": {"method": "The volume that VASP's r²SCAN+rVV10 gave after the learned potential's quench.", "known_error": "It was 4% from the measured density (root mean square) in 45 oxide glasses and dense films.", "g_per_cm3": 3.59}, "thermal_conductivity": {"method": "Calculated by the harmonic theory of Allen and Feldman, in r²SCAN+rVV10 without spin, by our plane-wave PAW DFT code. That relaxed the cell's atoms again at its volume, to 0.003 eV/Å, and found its force constants by perturbation theory, at 500 eV and Γ. They were interpolated to 4×4×4 wavevectors, with the long-ranged forces of the Born charges. A mode's diffusivity sums its couplings to the others by the heat flux, and we gave that sum's delta function a Gaussian's standard deviation of 1.4 meV, which is four spacings of the lower half of the modes. The modes have Bose–Einstein statistics, and the structure is frozen at every temperature. Anharmonicity, the long free paths of sound waves, any electrons' heat and a film's interfaces are left out.", "known_error": "It usually reads low, and it failed its check on films. For about 55 bulk oxide glasses at room temperature, it gave a median 0.8 of the measured value, and 0.65 to 1.1 for eight in ten. About a quarter of those were measured as diffusivities, which we multiplied by our own heat capacities. For 19 oxide and nitride films the median was 0.8 too, but that range was 0.5 to 1.6, and it predicted the changes between one laboratory's films no better than assuming none. In–Zn and In–Ga–Zn oxides read 0.45 to 0.75, and no oxide of Hf or Zr could be checked. Other temperatures are nearly unchecked, and the cold values can be much lower still, as Si₃N₄'s was at 100 K.", "at_300_k_w_per_m_k": 1.43, "along_x_y_and_z_at_300_k_w_per_m_k": [1.44, 1.35, 1.5], "by_temperature_w_per_m_k": {"100 K": 0.559, "150 K": 0.877, "200 K": 1.12, "250 K": 1.3, "300 K": 1.43, "400 K": 1.59, "500 K": 1.69, "600 K": 1.75}}, "dielectric_response": {"method": "Perturbation theory in r²SCAN+rVV10 by our DFT code, on a shifted 2×2×2 mesh, with the ions' part from the harmonic modes at Γ. One soft mode can dominate that part in a cell.", "known_error": "These weren't themselves checked against measurements. In 356 oxide cells both constants were a median 2% above those of a method in VASP, whose static constant erred by about 25% against measured oxides. That one was 1.6 to 1.8 times too high for five of nine films with much La or Zr, and only 0.4 to 0.6 of the four highest measured constants, those of Nb₂O₅, SrTa₂O₆, LaLuO₃ and a bismuth borate.", "electronic_dielectric_constant": 3.9, "static_dielectric_constant": 16.9, "mean_born_charges_e": {"Al": 3.11, "O": -2.16, "Ti": 4.53}}, "run_times": ["r²SCAN+rVV10 relaxation, perturbation theory with a field and Allen–Feldman sums in our DFT code (102 atoms): 477 s on 16 vCPUs (AMD EPYC)."]}